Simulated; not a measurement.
{"formula": "AgZn4Ga2", "space_group": "P1", "property": "relaxed structure and formation energy", "method": {"name": "r²SCAN", "program": "dft", "known_error": "On alloys and other crystals with few anions or none in our tests, it missed measured formation enthalpies by 0.05 eV per atom and volumes by 1.5% on average. Its competing phases and elements may have used any of our builds. Put on one zero, their energies agreed within 0.13 meV per atom in nine of ten, but about one magnetic run in fifty ended in another state."}, "notes": ["The hull is built from a list of measured and predicted phases of these elements, in the same method. Most of those were relaxed by a learned potential and then loosely by DFT, which in a few left the potential's cell as it was.", "In our tests the cohesive energies of 22 transition metals missed by 0.4 eV per atom on average, and a compound carries its elements' errors in proportion.", "The states at the Fermi level are averaged over about 0.1 eV.", "A label such as Ag1 counts that element's sites, in the structure's order.", "The formation energy is relative to fcc Ag, hcp Zn and α-Ga.", "Our list of phases has no other structure of this formula, so none was compared."], "caution": "Some of these results are doubtful; see the notes after them.", "values": {"formation_energy_eV_per_atom": 0.077, "energy_above_hull_meV_per_atom": 102, "cohesive_energy_eV_per_atom": 1.98, "band_gap_eV": 0.0, "states_at_fermi_level_per_eV_per_atom": 0.26, "unenhanced_sommerfeld_coefficient_mJ_per_K2_per_mol_of_atoms": 0.61, "density_g_per_cm3": 7.19, "volume_Å3_per_atom": 16.79, "magnetic_order": "none", "dimensions_of_bonding": 3, "is_polar": true, "nearest_neighbours_Å": {"Zn–Zn": 2.49, "Ga–Ga": 2.51, "Zn–Ga": 2.53, "Ag–Zn": 2.64}, "neighbours": {"Ag1": "10 Zn at 2.71 to 3.05 Å and 3 Ga (1 at 2.76, 1 at 2.85 and 1 at 3.24 Å)", "Ag2": "9 Zn at 2.64 to 3.11 Å and 2 Ga at 2.76 and 3.03 Å", "Zn1 and Zn7": "6 Zn at 2.49 to 2.78 Å, 2 Ga at 2.66 to 2.75 Å and 2 Ag at 2.74 to 2.76 Å", "Zn2": "4 Zn at 2.53 to 2.78 Å, 3 Ga (1 at 2.56, 1 at 2.65 and 1 at 2.93 Å) and 2 Ag at 2.67 and 2.71 Å", "Zn3": "3 Ga (1 at 2.53, 1 at 2.54 and 1 at 2.57 Å), 4 Zn (3 at 2.56 to 2.63 and 1 at 3.32 Å) and 2 Ag at 2.64 and 2.96 Å", "Zn4": "5 Zn at 2.63 to 3.09 Å, 3 Ag (1 at 2.71, 1 at 2.99 and 1 at 3.05 Å) and 4 Ga at 2.77 to 2.98 Å", "Zn5": "2 Ga at 2.69 and 2.71 Å, 7 Zn at 2.70 to 3.32 Å and 3 Ag (1 at 2.74, 1 at 2.97 and 1 at 3.04 Å)", "Zn6": "3 Zn (1 at 2.53, 1 at 2.70 and 1 at 3.04 Å), 4 Ga at 2.55 to 2.67 Å and 2 Ag at 2.72 and 2.90 Å", "Zn8": "5 Zn at 2.57 to 2.90 Å, 2 Ga at 2.66 Å and 3 Ag (1 at 2.77, 1 at 2.78 and 1 at 3.11 Å)", "Ga1": "2 Ga at 2.51 and 2.72 Å and 7 Zn at 2.53 to 2.98 Å", "Ga2": "6 Zn at 2.54 to 2.93 Å and 2 Ag at 2.76 and 3.24 Å", "Ga3": "3 Ga (1 at 2.51, 1 at 2.62 and 1 at 2.72 Å) and 4 Zn at 2.55 to 2.74 Å", "Ga4": "5 Zn at 2.57 to 2.88 Å, 1 Ga at 2.62 Å and 3 Ag (1 at 2.76, 1 at 2.85 and 1 at 3.03 Å)"}, "lowest_mixture_of_other_formulas": [{"formula": "AgZn5", "space_group": "P-62m", "share_of_atoms": 0.571, "formation_energy_eV_per_atom": -0.032, "structure_is_from": "OQMD"}, {"formula": "Ga", "share_of_atoms": 0.286}, {"formula": "AgZn2", "space_group": "Fd-3m", "share_of_atoms": 0.143, "formation_energy_eV_per_atom": -0.048, "structure_is_by_analogy": true}], "energy_above_that_mixture_meV_per_atom": 102}, "structure": {"cell": {"a": 5.037, "b": 7.333, "c": 7.533, "alpha": 116.27, "beta": 107.52, "gamma": 89.92}, "sites": [["Ag", "1a", 0, 0, 0], ["Ag", "1a", 0.4032, 0.3934, 0.7502], ["Zn", "1a", 0.0879, 0.6721, 0.6658], ["Zn", "1a", 0.1801, 0.3559, 0.364], ["Zn", "1a", 0.295, 0.3872, 0.069], ["Zn", "1a", 0.3996, 0.0451, 0.7925], ["Zn", "1a", 0.5117, 0.799, 0.0434], ["Zn", "1a", 0.4026, 0.0572, 0.3943], ["Zn", "1a", 0.595, 0.6879, 0.6692], ["Zn", "1a", 0.9525, 0.601, 0.9462], ["Ga", "1a", 0.2082, 0.7105, 0.3505], ["Ga", "1a", 0.6573, 0.2095, 0.2235], ["Ga", "1a", 0.7627, 0.8177, 0.4243], ["Ga", "1a", 0.8655, 0.1922, 0.7346]], "relaxed_in": "r²SCAN", "before_relaxation": {"source": "a calculated one from the Alexandria database", "space_group": "P1", "cell": {"a": 5.257, "b": 7.022, "c": 7.874, "alpha": 116.38, "beta": 106.88, "gamma": 90.57}, "sites": [["Ag", "1a", 0, 0, 0], ["Ag", "1a", 0.3838, 0.3556, 0.7184], ["Zn", "1a", 0.0767, 0.6598, 0.6633], ["Zn", "1a", 0.2086, 0.3604, 0.3585], ["Zn", "1a", 0.2873, 0.3981, 0.0565], ["Zn", "1a", 0.4258, 0.0398, 0.822], ["Zn", "1a", 0.4711, 0.7757, 0.0243], ["Zn", "1a", 0.4765, 0.0578, 0.3826], ["Zn", "1a", 0.5941, 0.6783, 0.6674], ["Zn", "1a", 0.9123, 0.5968, 0.9638], ["Ga", "1a", 0.1885, 0.7642, 0.3782], ["Ga", "1a", 0.6867, 0.2454, 0.2294], ["Ga", "1a", 0.6953, 0.6976, 0.3555], ["Ga", "1a", 0.8828, 0.1481, 0.7078]]}}, "notes_on_the_results": {"notes": ["DFT reaches this structure both by itself and after a learned potential has taken the relaxation's first steps. No distortion of lower symmetry was looked for, except any that an order of spins or orbitals brings, so the crystal may be unstable against one.", "The crystal's relaxation moved far from the starting structure.", "No lower state came from starting with parallel spins.", "Its electrons could fill whole bands, but these overlap the next by at least 1.59 eV."]}, "run_times": {"relaxation_and_ground_state": ["The learned potential PET-MAD, first guess at the structure, which DFT may not use (14 atoms): 10 s on 4 vCPUs (AMD EPYC).", "r²SCAN single point (14 atoms, 45 k-points, spin-polarised): 50 s on 4 vCPUs (Intel Xeon).", "r²SCAN single point, 5 runs (14 atoms): from 19 s (45 k-points, spin-polarised) to 86 s (420 k-points) on 16 vCPUs (Intel Xeon), summing to 3.6 min.", "r²SCAN relaxation, 5 runs (14 atoms): from 25 s (72 k-points, 2 steps) to 1.9 min (420 k-points, 8 steps) on 16 vCPUs (Intel Xeon), summing to 6.0 min.", "r²SCAN single point with band energies (14 atoms, 200 k-points, bands at 517 k-points): 79 s on 16 vCPUs (Intel Xeon).", "Together these used 3.0 vCPU-hours."]}}